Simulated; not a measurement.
{"formula": "Ba2PmPaS6", "space_group": "P2_1/c", "property": "electric field gradients and quadrupole couplings", "method": {"name": "r²SCAN+rVV10", "program": "our DFT code", "known_error": "In our tests on 74 crystals, 83 quadrupole couplings of various elements lay typically 10% from the measured ones, and within 25% four times in five, though small ones can be far off."}, "notes": ["The gradients are for atoms at rest. Vzz is the tensor's principal value of largest size. A coupling is the size of eQVzz/h, for the isotope's tabulated quadrupole moment Q (Stone, IAEA, INDC(NDS)-0833, 2021). A site's number counts its element's sites in the structure's order. The gradients are calculated with harder PAW data than usual, which can change the gradients at elements other than Pa by about a tenth.", "Spin–orbit coupling is left out, which can move the gradients at and beside Pa. In our tests it moved some heavy elements' by next to nothing, and Bi's in Bi₂Se₃ by over half.", "Any hyperfine field from the 4f moments of Pm is left out.", "The remaining notes are on the crystal's structure and ground state.", "Few compounds of Pa have been made, so a missing competing phase is likelier than usual.", "Pm is calculated as trivalent, with its 4f electrons held in the core, so their moment and levels are left out. Its PAW file is pslibrary's, regenerated with an added f projector that was set by agreement with VASP.", "The gap in r²SCAN+rVV10 is usually too narrow, but the 4f levels that are left out, above all Pr's and Tb's, can really lie inside a wide gap, and make the real one narrower still.", "With spin–orbit coupling a gap in r²SCAN+rVV10 is usually too narrow, so it needn't be nearer the real one than the gap without.", "The ground state's values with spin–orbit coupling are our DFT code's without it, plus the changes that VASP finds in r²SCAN, since our DFT code can't add it with our PAW files that hold 4f electrons in the core."], "caution": "Some of these results are doubtful; see the notes after them.", "structure": {"cell": {"a": 7.213, "b": 7.546, "c": 12.658, "beta": 124.76}, "sites": [["Ba", "4e", 0.2686, 0.0665, 0.7497], ["Pm", "2a", 0, 0, 0], ["Pa", "2d", 0.5, 0, 0.5], ["S", "4e", 0.1628, 0.0248, 0.2571], ["S", "4e", 0.2523, 0.6927, 0.048], ["S", "4e", 0.3608, 0.2074, 0.0503]], "relaxed_in": "r²SCAN+rVV10", "starting_structure": "a calculated one from the Alexandria database"}, "values": {"sites": {"Ba": {"Vzz_1e21_V_per_m2": -4.86, "asymmetry": 0.06, "isotope": "137Ba", "quadrupole_coupling_size_MHz": 27.7, "highest_NQR_line_MHz": 13.9}, "Pm": {"Vzz_1e21_V_per_m2": null}, "Pa": {"Vzz_1e21_V_per_m2": 3.5, "asymmetry": 0.84, "Vzz_axis": "at 84° to its shortest bond (to S)"}, "S1": {"Vzz_1e21_V_per_m2": -0.72, "asymmetry": 0.88, "isotope": "33S", "quadrupole_coupling_size_MHz": 1.21, "highest_NQR_line_MHz": 0.679}, "S2": {"Vzz_1e21_V_per_m2": 1.76, "asymmetry": 0.32, "isotope": "33S", "quadrupole_coupling_size_MHz": 2.95, "highest_NQR_line_MHz": 1.5}, "S3": {"Vzz_1e21_V_per_m2": 1.74, "asymmetry": 0.51, "isotope": "33S", "quadrupole_coupling_size_MHz": 2.92, "highest_NQR_line_MHz": 1.52}}}, "ground_state": {"method": "r²SCAN+rVV10", "program": "our DFT code", "energy_above_hull_meV_per_atom": 0, "magnetic_order_without_4f_moments": "none"}, "notes_on_the_results": {"notes": ["In 10²¹ V/m², Vzz comes out as +1.99 (asymmetry 0.82) at Pm. That isn't given as a value, since the 4f electrons are frozen as a round shell, which leaves out their own gradient.", "Where the asymmetry is near 1, Vzz's sign and axis say little.", "The remaining notes are on the crystal's structure and ground state.", "The ground state's band edges weren't searched for again with spin–orbit coupling, so its gap with that may be too wide."]}, "run_times": {"this_property": ["Our DFT code, r²SCAN+rVV10 single point with electric field gradients (20 atoms, 72 k-points, 800 eV cutoff): 79 s on 16 vCPUs (Intel Xeon)."]}}